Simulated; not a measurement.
{"formula": "RaLa2Br8", "space_group": "C2/m", "property": "spin–orbit splittings at the band edges", "method": {"name": "r²SCAN with spin–orbit coupling", "program": "dft", "known_error": "In our tests on 11 semiconductors with no atom heavier than tellurium, r²SCAN's split-off energies were typically 5% under the measured ones (in Carrier and Wei, arXiv:cond-mat/0403409), while its gaps are usually too narrow, and its spin splittings have had only one test against measurement (Sakano et al., arXiv:1205.3005)."}, "notes": ["The bands, and so the gap, were made self-consistent with spin–orbit coupling, with no atom moved.", "The crystal has an inversion, which with time reversal keeps every level twofold, so no band's spins are split.", "Coordinates of k are in the reciprocal axes of the conventional cell.", "The remaining notes are on the crystal's structure and ground state.", "Nearly all the compounds of Ra from which the hull is built are copies of like elements' compounds, so a missing competing phase is likelier than usual.", "The gap of a halide in r²SCAN+rVV10 is typically 25 to 35% too narrow, by our tests.", "With spin–orbit coupling a gap in r²SCAN+rVV10 is usually too narrow, so it needn't be nearer the real one than the gap without."], "structure": {"cell": {"a": 9.213, "b": 13.526, "c": 5.785, "beta": 103.78}, "sites": [["Ra", "2a", 0, 0, 0], ["La", "4h", 0, 0.3195, 0.5], ["Br", "4g", 0, 0.2486, 0], ["Br", "4i", 0.3839, 0, 0.1938], ["Br", "8j", 0.192, 0.1304, 0.5809]], "relaxed_in": "r²SCAN+rVV10", "starting_structure": "a guess, made by putting other elements into a known structure and scaling its cell"}, "values": {"r²SCAN_gap_without_the_coupling_eV": 3.61, "r²SCAN_gap_with_the_coupling_eV": 3.43, "valence_top_at": "Γ", "conduction_bottom_at": "near k = (0.58, 0, 0.1)", "valence_spin_splitting_meV": 0, "valence_spin_splitting_coefficient_α_eV_Å": 0, "conduction_spin_splitting_meV": 0, "conduction_spin_splitting_coefficient_α_eV_Å": 0}, "ground_state": {"method": "r²SCAN+rVV10", "program": "dft", "energy_above_hull_meV_per_atom": 28, "magnetic_order": "none"}, "notes_on_the_results": {"notes": ["Without the coupling, neither edge is a threefold level that lies clear of the other bands, so no split-off energy is given."]}, "run_times": {"this_property": ["r²SCAN single point, 2 runs (11 atoms): 14 s (24 k-points) and 52 s (128 k-points) on 4 vCPUs (Intel Xeon).", "r²SCAN single point with band energies, 2 runs (11 atoms, 24 k-points): 8 s (bands at 54 k-points) and 18 s (bands at 90 k-points) on 16 vCPUs (Intel Xeon).", "r²SCAN+SOC single point with band energies (11 atoms, 24 k-points, with a search for the band edges over many further k-points): 5.5 min on 16 vCPUs (Intel Xeon).", "Together these used 99 vCPU-minutes."]}}